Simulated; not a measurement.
{"formula": "KMnBr2F", "space_group": "P4/mmm", "property": "effective masses", "method": {"name": "r²SCAN+U+rVV10 without spin–orbit coupling or phonons, as the bare bands' conductivity masses, averaged over each edge's carriers at 300 K", "program": "The DFT code and BoltzTraP2 26.3.1"}, "notes": ["A carrier's mass is the harmonic mean over directions.", "The distance to the next band is the least at one k-point, among the states within 0.1 eV of the edge.", "The moments are held in their order, which a real crystal may have lost at 300 K. Another order, even of nearly the same energy, can halve or double a heavy mass.", "These masses can depend strongly on the U, and with the same U two codes differed by a quarter in one of our tests. Real carriers in such a crystal may hop as small polarons, which are left out.", "The remaining notes are on the crystal's structure and ground state.", "In our tests on five chlorides and bromides, the gap in r²SCAN with a U was up to 1.5 eV too narrow. We have tested no fluoride, whose gap may be several eV too narrow.", "r²SCAN+U+rVV10 can choose the wrong magnetic order, or give one to a crystal that really has none."], "caution": "Some of these results are doubtful; see the notes after them.", "structure": {"cell": {"a": 5.455, "c": 4.046}, "sites": [["K", "1a", 0, 0, 0], ["Mn", "1d", 0.5, 0.5, 0.5], ["Br", "2e", 0, 0.5, 0.5], ["F", "1c", 0.5, 0.5, 0]], "relaxed_in": "r²SCAN+U+rVV10 (U = 1.7 eV on Mn)", "starting_structure": "a calculated one from the Alexandria database"}, "values": {"electron_mass_mₑ": 0.38, "electron_masses_by_direction_mₑ": {"in the ab plane": 0.32, "along c": 0.58}, "electron_density_of_states_mass_mₑ": 0.38, "effective_density_of_conduction_states_at_300_K_per_cm3": 5.9e+18, "distance_to_the_next_conduction_band_of_its_spin_eV": 0.35, "hole_mass_mₑ": 4.4, "hole_masses_by_direction_mₑ": {"in the ab plane": 6.7, "along c": 2.6}, "hole_density_of_states_mass_mₑ": 14, "effective_density_of_valence_states_at_300_K_per_cm3": 1.3e+21, "distance_to_the_next_valence_band_of_its_spin_eV": 0.12}, "ground_state": {"method": "r²SCAN+U+rVV10", "program": "dft", "energy_above_hull_meV_per_atom": 27, "magnetic_order": "antiferromagnetic"}, "notes_on_the_results": {"notes": ["The magnetic cell is twice as large as the crystal's primitive cell. That folds the bands, so the next band can be the same one, brought from another wavevector."], "on_the_method": {"known_error": "We have no test on magnets or on bands as narrow as its holes', whose masses depend strongly on the functional and the U, and whose real carriers often hop as small polarons."}}, "run_times": {"this_property": ["r²SCAN+U+rVV10 single point with band energies, 6 runs (10 atoms, 192 k-points, spin-polarised): from 4 s (bands at 30 k-points) to 49 s (bands at 173 k-points) on 16 vCPUs, summing to 95 s.", "r²SCAN+U+rVV10 single point with band energies (10 atoms, 192 k-points, bands at 1 k-point, spin-polarised): 16 s on 4 vCPUs (Intel Xeon).", "BoltzTraP2, band interpolation and Boltzmann transport (10 atoms, 12 bands, 472 irreducible k-points): 12 s on 4 vCPUs (AMD EPYC).", "Together these used 27 vCPU-minutes."]}}